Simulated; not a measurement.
{"formula": "CdS", "space_group": "P6_3mc", "property": "the elastic constants, and the bulk, shear and Young's moduli", "method": {"name": "small strains, starting from the crystal as relaxed in LAK", "program": "VASP 6.6.1", "run_in": "LAK", "as_run": ["VASP strained the relaxed crystal, in LAK."], "in_general": "The cell is strained slightly along each independent direction, its atoms are relaxed, and the elastic constants are read from the stresses, in the ground state's own method and magnetic order. The moduli are Hill's means for a dense polycrystal at 0 K. They say how a perfect crystal gives at first, and nothing of when it yields or breaks. Our DFT code, VASP or ABINIT gives the forces and stresses, and our own scripts fit the constants to them. Outside our DFT code they also relax the atoms, and they correct VASP's stress for its cutoff."}, "notes": ["VASP strained the relaxed crystal, in LAK."], "structure": {"cell": {"a": 4.224, "c": 6.859}, "sites": [["Cd", "2b", "1/3", "2/3", 0], ["S", "2b", "1/3", "2/3", 0.3772]], "relaxed_in": "LAK", "starting_structure": "a measured one from the Crystallography Open Database"}, "values": {"bulk_modulus_in_GPa": 58, "shear_modulus_in_GPa": 18, "Young's_modulus_in_GPa": 48}, "notes_on_the_results": {"notes": ["Elastic constants in GPa (atoms relaxed under strains of about 1%, x along a and y in the plane of a and b): C₁₁ = 80.2, C₁₂ = 47.3, C₁₃ = 43.8, C₃₃ = 87.4, C₄₄ = 17.6.", "A polycrystal, by Hill's mean: bulk modulus 57.5 GPa, shear modulus 17.8 GPa, Young's modulus 48.4 GPa, Poisson's ratio 0.36."]}, "run_times": {"this_calculation": ["The learned potential PET-OMat, finite-difference Hessian to precondition DFT's relaxation, 5 runs (4 atoms): 9 to 10 s each on 4 vCPUs (AMD EPYC), summing to 47 s.", "VASP, LAK relaxation in a fixed cell for the elastic constants, 3 runs (4 atoms, 245 k-points): from 53 s (2 steps) to 2.0 min (3 steps) on 4 vCPUs (AMD EPYC), summing to 4.8 min.", "VASP, LAK relaxation in a fixed cell for the elastic constants, 2 runs (4 atoms, 245 k-points, 4 steps): 2.5 to 2.6 min each on 16 vCPUs (AMD EPYC).", "Together these used 1.7 vCPU-hours."]}}